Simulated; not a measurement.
{"formula": "MnFeAs", "space_group": "Pnma", "property": "relaxed structure and formation energy", "method": {"name": "r²SCAN", "program": "dft", "known_error": "On magnetic metals in our tests, it missed measured formation enthalpies by 0.08 eV per atom and volumes by 2% on average. Its competing phases and elements may have used any of our builds. Put on one zero, their energies agreed within 0.13 meV per atom in nine of ten, but about one magnetic run in fifty ended in another state."}, "notes": ["A learned potential took the relaxation's first steps, and DFT finished it. No distortion of lower symmetry was looked for, except any that an order of spins or orbitals brings, so the crystal may be unstable against one.", "The hull is built from a list of measured and predicted phases of these elements, in the same method. Most of those were relaxed by a learned potential and then loosely by DFT, which in a few left the potential's cell as it was.", "In our tests the cohesive energies of 22 transition metals missed by 0.4 eV per atom on average, and a compound carries its elements' errors in proportion.", "The states at the Fermi level are averaged over about 0.1 eV.", "r²SCAN puts the magnetic metals Cr, Fe and Co too low in energy beside many of their compounds, so one that has been made can seem unstable, most of all where that element is among its competing phases. In our tests, the formation energies of CoSb, Co₂P, Zr₂Co, HfCo₂, FeGe, FeSi and Cr₃Si lay about 0.1 to 0.2 eV per atom above measured ones, but those of Pt's alloys with Cr or Fe (CrPt₃, FePt, FePt₃ and Fe₃Pt) lay about as far below.", "r²SCAN can give a metal moments that are too large, or that the real one lacks, and can choose the wrong order.", "r²SCAN's large moments on Mn made several metals' volumes over 5% too large in our tests."], "caution": "Some of these results are doubtful; see the notes after them.", "structure": {"cell": {"a": 6.507, "b": 3.665, "c": 7.298}, "sites": [["Mn", "4c", 0.0486, 0.25, 0.1694], ["Fe", "4c", 0.1188, 0.25, 0.5535], ["As", "4c", 0.2454, 0.25, 0.8655]], "relaxed_in": "r²SCAN", "before_relaxation": {"source": "a calculated one from the Alexandria database", "space_group": "Pnma", "cell": {"a": 5.964, "b": 3.734, "c": 7.005}, "sites": [["Mn", "4c", 0.0299, 0.25, 0.1797], ["Fe", "4c", 0.1551, 0.25, 0.5604], ["As", "4c", 0.2682, 0.25, 0.8755]]}}, "values": {"formation_energy_eV_per_atom": -0.222, "energy_above_hull_meV_per_atom": 75, "cohesive_energy_eV_per_atom": 3.81, "band_gap_eV": 0.0, "states_at_fermi_level_per_eV_per_atom": 0.5, "unenhanced_sommerfeld_coefficient_mJ_per_K2_per_mol_of_atoms": 1.19, "density_g_per_cm3": 7.09, "volume_Å3_per_atom": 14.51, "magnetic_order": "ferrimagnetic", "kind_of_order_is_decided_in_this_method": true, "net_moment_μB_per_formula_unit": 1.91, "dimensions_of_bonding": 3, "is_polar": false, "nearest_neighbours_Å": {"Fe–As": 2.42, "Mn–As": 2.56}, "neighbours": {"Mn": "5 As (1 at 2.56, 2 at 2.66 and 2 at 2.68 Å), 5 Fe (1 at 2.84, 2 at 2.94 and 2 at 2.96 Å) and 2 Mn at 3.14 Å", "Fe": "4 As (1 at 2.42, 2 at 2.45 and 1 at 2.50 Å), 2 Fe at 2.52 Å and 5 Mn (1 at 2.84, 2 at 2.94 and 2 at 2.96 Å) [FeAs₄ tetrahedron, angles 96 to 119°]", "As": "4 Fe (1 at 2.42, 2 at 2.45 and 1 at 2.50 Å) and 5 Mn (1 at 2.56, 2 at 2.66 and 2 at 2.68 Å)"}, "lowest_mixture_of_other_formulas": [{"formula": "MnAs", "space_group": "P6_3/mmc", "share_of_atoms": 0.667, "formation_energy_eV_per_atom": -0.446, "structure_is_from": "the Materials Project"}, {"formula": "Fe", "share_of_atoms": 0.333}], "energy_above_that_mixture_meV_per_atom": 75}, "measured": ["Measured on MnFeAs (P4/nmm): volume 14.00 Å³/atom (diffraction)."], "notes_on_the_results": {"notes": ["Through its 5 As, Mn shares edges with 6 Mn and 6 Fe, and corners with 8 Mn (Mn–As–Mn 135 to 141°) and 8 Fe. Through its 4 As, Fe shares edges with 6 Mn and 2 Fe, and corners with 8 Mn and 8 Fe (Fe–As–Fe 97 to 130°).", "The formation energy is relative to antiferromagnetic δ-Mn (lower in r²SCAN than its usual form), ferromagnetic bcc Fe and black As (not its usual form).", "Another structure of this formula, one from the Materials Project in space group P4/nmm, lies 69 meV per atom below the crystal. That structure has a formation energy of −0.291 eV per atom and 14.6 Å³ per atom, and is listed with 6 atoms in its primitive cell. On its own mesh of k-points, that structure's gap is zero in r²SCAN (a full calculation may find another magnetic order, and a gap that differs by about 1 eV). The Materials Project or the COD lists a sample in that space group.", "In its magnetic order, a distortion strains the crystal by up to 0.4% and shifts atoms by up to 0.07 Å, which is averaged out in the structure that is given."]}, "run_times": {"relaxation_and_ground_state": ["The learned potential PET-OMat, first guess at the structure, which DFT may not use (12 atoms): 6 s on 4 vCPUs (AMD EPYC).", "r²SCAN single point (12 atoms, 60 k-points, spin-polarised): 21 s on 4 vCPUs (Intel Xeon).", "r²SCAN single point, 83 runs (spin-polarised): from 8 s to 1.8 min (both of those: 12 atoms, 300 k-points, light settings) on 16 vCPUs, summing to 48 min.", "r²SCAN relaxation, 17 runs (spin-polarised): from 21 s (12 atoms, 224 k-points, 2 steps) to 2.0 min (24 atoms, 120 k-points, 13 steps) on 16 vCPUs (Intel Xeon), summing to 16 min.", "r²SCAN single point with band energies (12 atoms, 500 k-points, bands at 347 k-points, spin-polarised): 2.5 min on 16 vCPUs (Intel Xeon).", "Together these used 18 vCPU-hours."]}}